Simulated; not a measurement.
{"formula": "Cs2Rb3InBr6", "space_group": "C2/m", "property": "orbital make-up of the electronic states", "method": {"name": "r²SCAN+rVV10, with Löwdin's projections of the states", "program": "our DFT code", "known_error": "In our tests on 61 crystals, our DFT code and VASP agreed within 0.05 eV on a centre and 1 point on a share nine times in ten, but another choice of orbitals often changes a share by 10 to 60% of itself, and typically moves a centre by 0.1 eV, or by 0.3 for an early metal's d and 0.7 for a metal's p."}, "notes": ["Our DFT code projects the states on free atoms' orbitals, made orthogonal by Löwdin's method, and our own script averages over energy, so counts and shares are approximate.", "A shell's centre is the mean energy of the middle 80% of its filled states, over all its element's atoms, and its marks are the means around their 10% and 90% points. Its count includes its share of the bonds, so a formally empty shell has one too.", "Energies are from the valence-band top, and states are counted down to −17 eV. A shell may have gaps between its marks, so its centre is a mean and needn't be a level. Weight in a distant band can pull a mark far out, and the centre too.", "The shares of the highest filled and the lowest empty state are means over any states that are degenerate with them. Those within 0.3 eV can differ, since a flatter band nearby can outweigh that state.", "The rest of the states lies in shells that aren't named, such as most elements' outer s, or in no orbital, as between the atoms. Most metals' empty p shells aren't projected on, so their neighbours' counts and shares take in part of that weight.", "The empty d shell of Cs isn't projected on, so the other atoms' shares take in part of that weight.", "These states are calculated without spin–orbit coupling, which would split Br 4p, Cs 5p, In 5p and Rb 4p.", "The remaining notes are on the crystal's structure and ground state.", "The gap of a halide in r²SCAN+rVV10 is typically 25 to 35% too narrow, by our tests."], "structure": {"cell": {"a": 21.387, "b": 4.889, "c": 9.83, "beta": 103.87}, "sites": [["Cs", "4i", 0.3355, 0, 0.1704], ["Rb", "2a", 0, 0, 0], ["Rb", "4i", 0.332, 0, 0.6643], ["In", "2c", 0, 0, 0.5], ["Br", "4i", 0.1633, 0, 0.093], ["Br", "4i", 0.1628, 0, 0.5693], ["Br", "4i", 0.4949, 0, 0.7395]], "relaxed_in": "r²SCAN+rVV10", "starting_structure": "a calculated one from the Alexandria database"}, "values": {"filled_shells": {"Cs 5p": {"electrons_per_atom": 6.0, "centre_eV": -7.28, "lower_mark_eV": -7.4, "upper_mark_eV": -7.2}, "Rb 4p": {"electrons_per_atom": 6.0, "centre_eV": -9.8, "lower_mark_eV": -9.9, "upper_mark_eV": -9.7}, "In 5s": {"electrons_per_atom": 1.9, "centre_eV": -2.15, "lower_mark_eV": -3.4, "upper_mark_eV": 0.0}, "In 5p": {"electrons_per_atom": 0.8, "centre_eV": null, "lower_mark_eV": null, "upper_mark_eV": -1.6}, "Br 4p": {"electrons_per_atom": 5.7, "centre_eV": -1.48, "lower_mark_eV": -2.0, "upper_mark_eV": -1.1}}, "shares_within_0.3_eV_of_the_valence_band_top_percent": {"Br 4p": 58, "In 5s": 39, "the rest": 3}, "shares_within_0.3_eV_of_the_conduction_band_bottom_percent": {"In 5p": 68, "Br 4p": 6, "the rest": 26}, "shares_of_the_highest_filled_state_percent": {"Br 4p": 59, "In 5s": 39, "the rest": 2}, "shares_of_the_lowest_empty_state_percent": {"In 5p": 62, "Br 4p": 4, "the rest": 34}}, "ground_state": {"method": "r²SCAN+rVV10", "program": "our DFT code", "energy_above_hull_meV_per_atom": 45, "magnetic_order": "none"}, "notes_on_the_results": {"notes": ["Part of In 5p lies far down, among the s bands, which pull its lower mark down to −13.7 eV, and can pull its centre too, which comes out at −3.14 eV, so neither is given as a value.", "The highest energy at which Cs 5p holds most of the states is −7.16 eV, and the next band begins 3.65 eV above that. The highest energy at which Rb 4p holds most of the states is −9.66 eV, and the next band begins 2.20 eV above that."]}, "run_times": {"this_property": ["Our DFT code, r²SCAN+rVV10 single point with density of states (12 atoms, 108 k-points, 864-point k-mesh for the density of states): 83 s on 16 vCPUs (Intel Xeon)."]}}